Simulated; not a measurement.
{"formula": "NaNdSe2", "space_group": "R-3m", "property": "dielectric response", "method": {"name": "r²SCAN perturbation theory for the field, and r²SCAN+rVV10 finite displacements for the vibrations, at 0 K", "program": "our DFT code", "known_error": "In our tests against measurements, in r²SCAN, electronic permittivities of main-group and closed-shell compounds were typically 4% too high (65 crystals), and static ones under 20 were 4% off (85, mostly measured at room temperature), but no tested crystal had 4f in the core without being an oxide."}, "notes": ["The indices and the reflectance, at normal incidence, hold well below the gap and above the vibrations, and the polarisability is by Clausius and Mossotti's relation. A single permittivity is a mean over directions, and the single index and the reflectance follow from the mean electronic permittivity. The principal indices are listed lowest first, and the birefringence is their spread.", "Tensors have x along a and y in the plane of a and b, and a Born tensor is that of the atom at its site's listed position, with a row for each direction of the field.", "The listed frequencies are harmonic, at Γ and transverse, with each degenerate set given once. Stability away from Γ wasn't calculated.", "The remaining notes are on the crystal's structure and ground state.", "Nd is calculated as trivalent, with its 4f electrons held in the core, so their moment and levels are left out. Its PAW file is pslibrary's, regenerated with an added f projector that was set by agreement with VASP.", "The gap in r²SCAN+rVV10 is usually too narrow, but the 4f levels that are left out, above all Pr's and Tb's, can really lie inside a wide gap, and make the real one narrower still."], "values": {"static_permittivity": 14.2, "electronic_permittivity": 5.64, "ionic_permittivity": 8.55, "refractive_index": 2.38, "principal_refractive_indices": [2.167, 2.473, 2.473], "birefringence": 0.307, "reflectance_below_the_gap": 0.166, "electronic_polarisability_Å3_per_formula_unit": 15.6, "static_permittivity_tensor": [[16.5, 0, 0], [0, 16.5, 0], [0, 0, 9.5]], "electronic_permittivity_tensor": [[6.12, 0, 0], [0, 6.12, 0], [0, 0, 4.69]], "born_charges_e": [{"site": "Na", "mean": 1.28, "tensor": [[1.1, 0, 0], [0, 1.1, 0], [0, 0, 1.63]]}, {"site": "Nd", "mean": 3.72, "tensor": [[4.5, 0, 0], [0, 4.5, 0], [0, 0, 2.16]]}, {"site": "Se", "mean": -2.5, "tensor": [[-2.8, 0, 0], [0, -2.8, 0], [0, 0, -1.9]]}], "infrared_active_frequencies_cm-1": [110, 141, 151, 188], "permittivity_that_each_adds": [2.35, 4.6, 1.6, 0.0], "other_optical_frequencies_cm-1": [130, 160], "highest_polar_longitudinal_frequency_cm-1": 218}, "structure": {"cell": {"a": 4.248, "c": 20.638}, "sites": [["Na", "3a", 0, 0, 0], ["Nd", "3b", 0, 0, 0.5], ["Se", "6c", 0, 0, 0.2468]], "relaxed_in": "r²SCAN+rVV10", "starting_structure": "a calculated one from the Materials Project"}, "ground_state": {"method": "r²SCAN+rVV10", "program": "our DFT code", "energy_above_hull_meV_per_atom": 0, "magnetic_order_without_4f_moments": "none"}, "notes_on_the_results": {"notes": ["Of the 8.55 that the ions add to the mean permittivity, 4.60 comes from the vibration at 141 cm⁻¹ (kinetic energy 57% Na and 34% Se), 2.35 from that at 110 cm⁻¹ (46% Nd, 36% Na and 18% Se) and 1.60 from that at 151 cm⁻¹ (49% Na, 38% Se and 13% Nd). The polar vibrations' mean frequency, weighted by what each adds and taken over inverse squares, is 131 cm⁻¹.", "The lowest optical vibration's kinetic energy is 46% Nd, 36% Na and 18% Se, and the highest one's 44% Na, 43% Nd and 14% Se.", "The structure's symmetry forbids piezoelectricity."]}, "run_times": {"this_property": ["Our DFT code, r²SCAN+rVV10 finite-difference Γ-point phonons with their ground state (4 atoms, 196 k-points): 2.0 min on 16 vCPUs (AMD EPYC).", "Our DFT code, r²SCAN DFPT permittivity and Born charges with their ground state (4 atoms, 196 k-points, 256-point k-mesh for the field's response in a reduced basis, 1,944-point k-mesh for the sum of the electric susceptibility): 3.2 min on 4 vCPUs (AMD EPYC).", "Together these used 45 vCPU-minutes."]}}